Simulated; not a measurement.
{"series": "Selective deposition: a molecule's loss from a layer of each inhibitor on bare Ir(111), by heat", "what_changes": "the inhibitor", "about": "These values are gathered from the members' own records, and the series may have further members that aren't given here. A pair of members is compared in the methods that have both. The methods disagree on it if two put it in opposite orders, each by more than any stated margin, and it's otherwise too close to tell if one is within that margin. Signs are counted likewise. A percentage is null where the mean size is within the margin. Agreement between methods doesn't show that they're right.", "quantities": [{"quantity": "the energy of the fastest reaction's top, from the reactants, in eV", "methods_and_checks": ["Each member is the first loss from one small, full layer, of a molecule from its better-held half (or of the nearest pairs, for a disulfide). A molecule's going back as it came is left out of the losses by heat. Which sorts were searched depends on what lies near those molecules, such as a proton of the face's, so a difference between members may be their packings' doing. A lower path, or another reaction altogether, may exist. Plane-wave PAW DFT on slabs in the DFT code. Learned potentials proposed the structures, r²SCAN+rVV10 converged them, and any other method is a single point on those. Energies have no zero-point terms. The fastest of the searched reactions is taken for each member, by transition-state theory at 250 °C and 10 Pa, so its sort can change along the series. No rate can exceed the gas's collisions with a site. A star marks what is bound to the surface, and an amorphous face is one small patch, whose sites may not be typical. A product can fall back until its by-product leaves, or until a further step uses it up, which is assumed to take a second. An H atom that splits off an arriving molecule on a metal is assumed not to return. This method's transition states missed our check against measurements: r²SCAN+rVV10 put 18 of 19, mostly of small molecules on silicon and metals, lower against the gas than experiments do, and was off by 0.38 eV on average (76% of their mean size, or 3.7 decades in a rate at 250 °C), and rev-vdW-DF2 by 0.30 eV (59%). A second check judged r²SCAN+rVV10's mean errors by pass marks that we fixed beforehand. Its measurements are mostly of small molecules, and its desorptions mostly of weakly bound ones, near 200 K. The 55 free-energy barriers to desorption from metals were 22% off, mostly too high, which passes, but is no better than guessing one value for all (rev-vdW-DF2 was 30% off, mostly too low, and misses). Without Au and Ag r²SCAN+rVV10's error is 32%, which would miss. The 31 on bare oxides and graphite were 18% off, which passes (rev-vdW-DF2 was 29% off, and misses). The 20 prefactors of desorption were 1.5 decades off, mostly too high, which only just passes, but is no better than guessing one value for all. The 16 free-energy barriers to a first reaction on metals were 26% off, mostly too low, which misses (rev-vdW-DF2 was 26% off, mostly too low, and misses). The 14 free-energy barriers to a layer's decomposition on metals were 51% off, mostly too high, which misses, and is no better than guessing one value for all (rev-vdW-DF2 was 50% off, and misses). The worst was four times too high, in a perfect layer that left its fragments no free site, and 3 more layers gave no value. The 10 chances that a precursor reacts at a collision were 4.2 decades off, too high in 8, which misses, and is no better than guessing one value for all (rev-vdW-DF2 was 4.0 decades off, too high in 8, and misses). About half of those references are our estimates from the dose that saturates a face, whereas the calculation is for its best site. The 12 chances that H₂ or CH₄ reacts at a collision with a metal were 1.6 decades off, too high in 12, which passes (rev-vdW-DF2 was 1.0 decades off, too high in 10, and passes). The 43 full layers' densities were 27% off, which misses. On metals the outcome was right for 42 of 43 molecules that react on heating, and 18 of 27 that leave whole, which misses. Another 5 of its slowest cases hadn't ended. No rate was checked for a precursor of Mo, Ru or Hf, on a native oxide, or for any precursor on a layer. These are calculated steps on ideal slabs, and no forecast of whether or where a film grows, even where the methods agree. A rule that we built on such steps called 22 of 50 published cases of selective deposition rightly (44%), where always saying “no selectivity” gets 25."], "members": [{"member": "BuSH [butanethiol]", "note": "C₄H₉S* → C₄H₉* + S*. Its cell is the wider one. The layer is crowded, in that its weakest molecule gains 1.0 eV less than a lone one in r²SCAN+rVV10. Any one molecule's loss can relieve that, so a fast loss may only thin the layer. In C₄H₉S* → C₄H₉* + S* nothing was followed to the gas. Its products lie where the path ended, which may be far above their lowest places. So the molecule may decompose nearly as fast as it crosses that top.", "r²SCAN+rVV10": 0.66, "rev-vdW-DF2": 0.66, "optB88-vdW": 0.7}, {"member": "SiMe₃(NMe₂) [(dimethylamino)trimethylsilane]", "note": "SiC₅H₁₄N* → SiC₄H₁₂N* + CH* + H*. Bonds other than its own changed too, and the energies include that. Its cell is the wider one. In SiC₅H₁₄N* → SiC₄H₁₂N* + CH* + H* nothing was followed to the gas. Its products lie where the path ended, which may be far above their lowest places. So the molecule may decompose nearly as fast as it crosses that top. Only the scission of one of each molecule's Si–C bonds was searched. Its other bonds may part far sooner.", "r²SCAN+rVV10": 0.43, "rev-vdW-DF2": 0.45, "optB88-vdW": 0.57}], "agreement": {"margin": 0.03, "all methods": {"on_each_member's_sign": {"agree": 2, "disagree": 0}, "on_each_pair's_order": {"agree": 1, "disagree": 0}}, "rev-vdW-DF2 against r²SCAN+rVV10": {"on_each_member's_sign": {"agree": 2, "disagree": 0}, "on_each_pair's_order": {"agree": 1, "disagree": 0}, "mean_difference": 0.01, "mean_absolute_difference_as_percent_of_the_mean_size": 1.8, "mean_absolute_difference_in_changes_between_members_as_percent_of_their_mean_size": 8.7}, "optB88-vdW against r²SCAN+rVV10": {"on_each_member's_sign": {"agree": 2, "disagree": 0}, "on_each_pair's_order": {"agree": 1, "disagree": 0}, "mean_difference": 0.09, "mean_absolute_difference_as_percent_of_the_mean_size": 16.5, "mean_absolute_difference_in_changes_between_members_as_percent_of_their_mean_size": 43.5}}}]}